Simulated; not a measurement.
{"formula": "La4AgGa2", "space_group": "R-3m", "property": "orbital make-up of the electronic states", "method": {"name": "r²SCAN, with Löwdin's projections of the states", "program": "our DFT code", "known_error": "In our tests on 61 crystals, our DFT code and VASP agreed within 0.05 eV on a centre and 1 point on a share nine times in ten, but another choice of orbitals often changes a share by 10 to 60% of itself, and typically moves a centre by 0.1 eV, or by 0.3 for an early metal's d and 0.7 for a metal's p."}, "notes": ["Our DFT code projects the states on free atoms' orbitals, made orthogonal by Löwdin's method, and our own script averages over energy, so counts and shares are approximate.", "A shell's centre is the mean energy of the middle 80% of its filled states, over all its element's atoms, and its marks are the means around their 10% and 90% points. Its count includes its share of the bonds, so a formally empty shell has one too.", "Energies are from the Fermi level, and states are counted down to −12 eV, or −17 for La 5d, Ga 4s and Ga 4p. A shell may have gaps between its marks, so its centre is a mean and needn't be a level. Weight in a distant band can pull a mark far out, and the centre too.", "Densities of states are of both spins, and are converged to about 5%, except beside narrow peaks and in dips. Those at the Fermi level are averaged over about 0.1 eV, so beside a steep edge they take in its tail.", "The rest of the states lies in shells that aren't named, such as most elements' outer s, or in no orbital, as between the atoms. Most metals' empty p shells aren't projected on, so their neighbours' counts and shares take in part of that weight.", "The d shell of La is wide enough to take in part of the neighbours' states, so its weight in the filled states and at the Fermi level can be too high.", "The f shell of La is empty in the free atom, so its count is mixed in from other states, and its weight in the filled states and at the Fermi level depends much on the projection."], "caution": "The crystal's structure or ground state is in some doubt; see the notes after the results.", "structure": {"cell": {"a": 5.324, "c": 25.589}, "sites": [["La", "6c", 0, 0, 0.1279], ["La", "6c", 0, 0, 0.3798], ["Ag", "3a", 0, 0, 0], ["Ga", "6c", 0, 0, 0.2505]], "relaxed_in": "r²SCAN", "starting_structure": "a calculated one from the Alexandria database"}, "values": {"filled_shells": {"La 5d": {"electrons_per_atom": 2.1, "centre_eV": -1.46, "lower_mark_eV": -5.0, "upper_mark_eV": -0.2}, "La 4f": {"electrons_per_atom": 0.1, "centre_eV": -0.93, "lower_mark_eV": -3.9, "upper_mark_eV": -0.1}, "Ag 4d": {"electrons_per_atom": 9.7, "centre_eV": -4.93, "lower_mark_eV": -5.1, "upper_mark_eV": -4.7}, "Ga 4s": {"electrons_per_atom": 1.2, "centre_eV": -5.77, "lower_mark_eV": -6.2, "upper_mark_eV": -4.4}, "Ga 4p": {"electrons_per_atom": 2.3, "centre_eV": -1.11, "lower_mark_eV": -2.5, "upper_mark_eV": -0.3}}, "states_at_the_fermi_level_per_eV_per_atom": 1.0, "mean_states_per_eV_per_atom_in_ranges_from_the_fermi_level": {"−1.5 to 0 eV": 0.97, "−0.3 to 0 eV": 0.93, "0 to 0.3 eV": 0.94, "0 to 1.5 eV": 1.09}, "shares_at_the_fermi_level_percent": {"La 5d": 66, "Ga 4p": 21, "La 4f": 6, "Ag 4d": 1, "Ga 4s": 1, "the rest": 6}, "states_at_the_fermi_level_per_eV_per_atom_of_its_element": {"La 5d": 1.15, "La 4f": 0.097, "Ag 4d": 0.1, "Ga 4s": 0.032, "Ga 4p": 0.72}}, "ground_state": {"method": "r²SCAN", "program": "our DFT code", "energy_above_hull_meV_per_atom": 73, "magnetic_order": "ferromagnetic", "kind_of_order_is_decided_in_this_method": false}, "notes_on_the_results": {"notes": ["Within 1.5 eV of the Fermi level the density of states, per eV and atom and averaged over about 0.1 eV, is highest (1.79) at +1.25 eV. Within 1.5 eV of the Fermi level it is lowest (0.50) at the lower end of that range.", "The remaining notes are on the crystal's structure and ground state.", "The magnetic order is undecided, since the lowest states are too close to rank with confidence. DFT often gives a metal weak moments that the real one lacks, so this one's may not be real."]}, "run_times": {"this_property": ["Our DFT code, r²SCAN single point with density of states (7 atoms, 8×8×8 k-mesh, 15×15×15 k-mesh for the density of states, spin-polarised): 57 s on 16 vCPUs (AMD EPYC)."]}}